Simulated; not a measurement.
{"formula": "CuPdP2O7", "space_group": "C2/c", "property": "lattice thermal conductivity", "of": {"temperature_K": 300}, "method": {"name": "the phonons' Boltzmann equation with three-phonon, four-phonon and isotope scattering but none by spins, and wave-like tunnelling between branches, on forces from r²SCAN", "program": "The DFT code, phono3py 4.13 and FourPhonon 1.3, with our own scripts for the force constants", "known_error": "In our test of r²SCAN near 300 K on 44 crystals that are bonded in three dimensions, it lay typically 13% above single crystals' measured values and 50% above polycrystals', and one in ten was off by a factor of 2. None of those was a metal or a magnet, or held hydrogen."}, "notes": ["The crystal is taken as perfectly ordered, and any mixing of its elements on one kind of site, as in a solid solution, would usually lower the conductivity, and greatly if their masses differ widely.", "The conductivity is a mean over directions, for the perfect lattice as it is at 0 K, whether or not that survives to this temperature.", "The force constants were fitted to the forces in 70 randomly displaced supercells, with Born charges found by perturbation theory with PBEsol+U, on the crystal as relaxed in that, with a U of 7 eV on Cu.", "The forces are those of the ferromagnetic state that was calculated, at 0 K. Heat that the spins carry is left out, and so is their scattering of phonons. That scattering would lower the lattice's part, above all where the spins are disordered. In our test at 300 K, MnF₂, MnO and MnTe, and NiO and Fe₂O₃ with a U, came out at 0.7 to 1.4 times their measured conductivities, but Cr₂O₃ at 3.4 times.", "The strongest bonds set the cubic forces' share, which says little of a loosely held atom.", "The carriers' medians are weighted by the heat that each mode carries, and that of the free path needn't be the product of the other two. These medians follow whichever modes still carry the heat, so more scattering can raise them.", "Branches are counted from the lowest at each wavevector.", "The phonons' mesh has 270 wavevectors, and a listed mode's share of the heat is that of all its equivalent wavevectors together. The modes nearest Γ also stand for the longer waves that the mesh misses, so their shares, and those of the lowest frequencies, depend on the mesh. The four-phonon rates are sampled at random, so the lifetime and share of a mode that is scattered mostly that way can be far off.", "Tunnelling between branches is in the conductivity, and is left out of the shares of the heat and of the medians.", "An element's sites are numbered in the order in which the structure lists them.", "The heat capacity and the diffusivity too are the vibrations' alone.", "Wavevectors q are in the reciprocal axes of the conventional cell.", "The remaining notes are on the crystal's structure and ground state.", "r²SCAN can choose the wrong magnetic order, or give one to a crystal that really has none."], "caution": "The crystal's structure or ground state is in some doubt; see the notes after the results.", "structure": {"cell": {"a": 12.946, "b": 5.159, "c": 8.129, "beta": 99.37}, "sites": [["Cu", "4c", 0.25, 0.25, 0], ["Pd", "4a", 0, 0, 0], ["P", "8f", 0.1116, 0.3724, 0.2659], ["O", "4e", 0, 0.5142, 0.25], ["O", "8f", 0.1128, 0.265, 0.0869], ["O", "8f", 0.1155, 0.161, 0.3966], ["O", "8f", 0.1943, 0.4232, 0.8005]], "relaxed_in": "r²SCAN", "starting_structure": "a guess, made by putting other elements into another crystal's structure, and relaxing or resizing it with learned potentials"}, "values": {"conductivity_W_per_m_K": 5.1, "conductivity_by_axis_W_per_m_K": {"a": 6.1, "b": 4.0, "c": 5.0}, "principal_conductivities_W_per_m_K": [4.0, 5.0, 6.4], "isotopically_pure_conductivity_W_per_m_K": 5.1, "conductivity_in_100_nm_grains_W_per_m_K": 3.5, "conductivity_by_axis_within_one_100_nm_grain_W_per_m_K": {"a": 4.2, "b": 2.7, "c": 3.5}, "frequency_below_which_heat_is_carried_in_100_nm_grains_cm-1": {"50%": 64, "90%": 212}, "percent_of_heat_by_the_lowest_three_branches_in_100_nm_grains": 58, "lattice_thermal_diffusivity_mm2_per_s": 2.3, "isochoric_heat_capacity_MJ_per_m3_K": 2.22, "heat_carriers": {"median_free_path_nm": 41, "median_speed_km_per_s": 2.9, "median_lifetime_ps": 13, "percent_of_heat_capacity_that_carries_half_the_heat": 0.84}, "frequency_below_which_heat_is_carried_cm-1": {"50%": 52, "90%": 167}, "percent_of_heat_by_frequency_cm-1": {"0 to 25": 5, "25 to 50": 40, "50 to 75": 23, "75 to 100": 10, "100 to 125": 7, "125 to 150": 3, "150 to 175": 2, "175 to 200": 2, "200 to 225": 1, "225 to 250": 1, "over 250": 5}, "percent_of_heat_by_branch": {"1": 31, "2": 23, "3": 16, "4": 3, "5": 4, "6": 4, "7 to 66": 19}, "modes_that_carry_the_most_heat": [{"branch": 3, "at": "q = (1/3, 0, 0)", "equivalent_wavevectors": 2, "frequency_cm-1": 52, "speed_km_per_s": 5.7, "lifetime_ps": 23, "percent_of_heat": 3.6}, {"branch": 1, "at": "q = (0, 1/9, 1/5)", "equivalent_wavevectors": 4, "frequency_cm-1": 18, "speed_km_per_s": 2.9, "lifetime_ps": 44, "percent_of_heat": 2.8}, {"branch": 2, "at": "q = (0, 1/9, 0)", "equivalent_wavevectors": 2, "frequency_cm-1": 28, "speed_km_per_s": 3.8, "lifetime_ps": 45, "percent_of_heat": 2.4}, {"branch": 1, "at": "q = (1/3, 0, 0)", "equivalent_wavevectors": 2, "frequency_cm-1": 29, "speed_km_per_s": 3.5, "lifetime_ps": 40, "percent_of_heat": 2.3}, {"branch": 2, "at": "q = (1/3, 0, 0)", "equivalent_wavevectors": 2, "frequency_cm-1": 32, "speed_km_per_s": 3.7, "lifetime_ps": 36, "percent_of_heat": 2.3}, {"branch": 2, "at": "q = (0, 0, 1/5)", "equivalent_wavevectors": 2, "frequency_cm-1": 33, "speed_km_per_s": 3.7, "lifetime_ps": 36, "percent_of_heat": 2.3}, {"branch": 1, "at": "q = (0, 1/9, 0)", "equivalent_wavevectors": 2, "frequency_cm-1": 19, "speed_km_per_s": 2.7, "lifetime_ps": 79, "percent_of_heat": 2.2}, {"branch": 3, "at": "q = (0, 0, 1/5)", "equivalent_wavevectors": 2, "frequency_cm-1": 39, "speed_km_per_s": 4.7, "lifetime_ps": 22, "percent_of_heat": 2.2}], "heat_capacity_weighted_anharmonic_linewidth_percent_of_frequency": 1.6, "cubic_forces_at_classical_thermal_displacements_percent_of_harmonic": 13, "four_phonon_percent_of_heat_carrying_phonons_scattering": 22, "tunnelling_percent_of_conductivity": 6}, "ground_state": {"method": "r²SCAN", "program": "dft", "energy_above_hull_meV_per_atom": 0, "magnetic_order": "ferromagnetic", "kind_of_order_is_decided_in_this_method": false}, "notes_on_the_results": {"notes": ["The direction of the lowest principal value lies along b.", "The conductivity would be 31% higher without four-phonon scattering, and unchanged in the relaxation-time approximation.", "Our own correction for the longest sound waves, which phono3py's mesh samples poorly, gives 15% of the conductivity.", "The grains' walls are taken to scatter every phonon. The conductivity in grains includes 0.32 W/(m K) of tunnelling, which was calculated again with the walls' scattering added to the modes' widths. The values by axis within one grain include tunnelling.", "Tunnelling isn't calculated again for the mean values without four-phonon scattering and with one isotope of each element, but is held at 0.32 W/(m K).", "By the fitted force constants, the lowest optical mode at Γ is 79 cm⁻¹, with 42% of its kinetic energy on Pd, 34% on Cu and 22% on O; and the lowest mode of the waves that double the cell, at q = (1/2, 1/2, 1/2), is 57 cm⁻¹, with 41% of its kinetic energy on O (13% on O4 and 13% on O2), 23% on P, 22% on Pd and 14% on Cu. A mode can be low because its atoms are heavy, so these shares needn't show which atom is held most loosely.", "A separate calculation of its harmonic spectrum, by frozen waves, found no imaginary mode at its own wavevectors.", "The remaining notes are on the crystal's structure and ground state.", "The magnetic order is undecided, since the lowest states are too close to rank with confidence.", "The gap depends on the order: in r²SCAN and on the same k-points, another state, with opposed spins and no net moment, has a gap that is 0.17 eV wider.", "Without a U, the gap in r²SCAN of a compound with moments on an open d shell can be several times too narrow."]}, "run_times": {"this_property": ["Drawing of randomly displaced supercells: 2 s on 4 vCPUs (AMD EPYC).", "r²SCAN single point, 74 runs (spin-polarised): from 16 s (66 atoms, 2×2×2 k-mesh) to 69 s (110 atoms, 2×2×2 k-mesh) on 16 vCPUs, summing to 47 min.", "PBEsol+U single point, 4 runs (22 atoms, spin-polarised): from 9 s (24 k-points, light settings) to 14 s (36 k-points) on 4 vCPUs (AMD EPYC), summing to 47 s.", "PBEsol+U single point, 2 runs (22 atoms, spin-polarised): 15 s (162 k-points) and 20 s (192 k-points) on 16 vCPUs (AMD EPYC).", "PBEsol+U search for the lowest filling of the orbitals, 2 runs (22 atoms, 12 k-points, spin-polarised, light settings): 9 to 29 s each on 4 vCPUs (AMD EPYC).", "PBEsol+U relaxation (22 atoms, 72 k-points, spin-polarised, 8 steps): 27 s on 16 vCPUs (Intel Xeon).", "PBEsol+U single point with band energies, 3 runs (22 atoms, 162 k-points, spin-polarised): from 14 s (bands at 10 k-points) to 35 s (bands at 148 k-points) on 16 vCPUs (AMD EPYC), summing to 68 s.", "PBEsol+U DFPT permittivity and Born charges with their ground state (22 atoms, 100 k-points, further k-points of its own for the field's response, spin-polarised): 68 s on 16 vCPUs (AMD EPYC).", "phono3py and FourPhonon, phonon Boltzmann transport with three-phonon scattering and randomly sampled four-phonon processes, after a fit of force constants to given forces (22 atoms, 270 three-phonon q-points): 5.7 min on 16 vCPUs (AMD EPYC).", "Together these used 15 vCPU-hours."]}}